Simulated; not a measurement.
{"formula": "LiAsSe2", "space_group": "Cc", "property": "self-trapping of a carrier as a small polaron", "of": {"carrier": "hole"}, "method": {"name": "r²SCAN supercell at one k-point, searched from several distortions in PBEsol, with the carrier's self-interaction avoided by taking its energy from an orbital of the distorted, neutral cell and its forces from a run with a twentieth of it, and corrected for the cell's size", "program": "VASP 6.6.1, with our DFT code for the permittivities, and pydefect 0.10.1 for the correction", "known_error": "In 34 cases in oxides and halides, of which only three were free holes, it agreed with measurement on whether a carrier traps itself."}, "notes": ["A starting distortion around a single atom was calculated for Se and As, and for no other element."], "caution": "The crystal's structure or ground state is in some doubt; see the notes after the results.", "structure": {"cell": {"a": 12.48, "b": 5.612, "c": 5.637, "beta": 112.72}, "sites": [["Li", "4a", 0, 0.2323, 0], ["As", "4a", 0.2155, 0.283, 0.6711], ["Se", "4a", 0.0136, 0.2634, 0.5193], ["Se", "4a", 0.2574, 0.2869, 0.2768]], "relaxed_in": "r²SCAN", "starting_structure": "a measured one from the Crystallography Open Database"}, "values": {"trapping_energy_eV": 0.0}, "ground_state": {"method": "r²SCAN", "program": "our DFT code", "energy_above_hull_meV_per_atom": 0, "magnetic_order": "none"}, "notes_on_the_results": {"notes": ["The supercell has 48 atoms, and its images lie 10.7 Å apart. In that cell, at one mean-value k-point, away from Γ, VASP relaxed five starting distortions with PBEsol, in which none bound the hole, and then the likeliest of them with r²SCAN. In r²SCAN, at that k-point, the undistorted cell's highest filled orbital is 83% on Se and 17% on As, counting only what lies within spheres about the atoms. The hole's level is the energy of the highest filled orbital of the distorted, neutral cell.", "A localised hole is only metastable, and costs 0.05 eV more than a free one at the valence-band top. So the trapping energy is given as 0, though that cost is within this method's error. Its level lies 0.47 eV above that edge, and the distortion costs 0.52 eV.", "The carrier is shared by two Se, which close from 3.86 to 3.26 Å and hold 33% and 30% of its orbital.", "These energies already include pydefect's correction for the cell's small size, mostly for the ions' polarisation beyond it. It lowers the hole's energy by 0.09 eV and deepens its level by 0.18 eV, but those parts depend on the supercell, and only the totals belong to the crystal. The correction uses a high-frequency permittivity of 7.0 to 10.9 by axis, and a static permittivity of 10.9 to 18.7 by axis.", "The remaining notes are on the crystal's structure and ground state.", "Learned potentials relaxed some other structures of this formula and put them higher, and DFT didn't calculate them, so one may still be lower.", "At its size, the gap in r²SCAN is typically 20 to 40% too narrow, by our tests, and can be under half the real one."]}, "run_times": {"this_property": ["Our DFT code, r²SCAN single point (8 atoms, 48 k-points): 11 s on 4 vCPUs (AMD EPYC).", "Our DFT code, r²SCAN DFPT Γ-point phonons, permittivity and Born charges with their ground state (8 atoms, 128 k-points, 432-point k-mesh for the density and further k-points of its own for the field's response): 2.6 min on 16 vCPUs (AMD EPYC).", "pydefect, finite-size charge corrections, 2 runs: 5 to 6 s each on 4 vCPUs (AMD EPYC)."]}}